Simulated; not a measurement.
{"material": "monolayer SnS₂ on Pd(111)", "family": "contacts to monolayer semiconductors", "design": {"channel": "SnS2", "contact": "Pd", "face": null}, "system": "monolayer SnS₂ on Pd(111)", "channel": "SnS₂", "contact": "Pd", "contact_structure": "fcc", "contact_face": "(111)", "method": "One unstrained sheet on a slab of the contact, relaxed in r²SCAN+rVV10 by our DFT code, with 0.1 eV of Gaussian smearing, from a structure that the learned potential PET-MAD had chosen and relaxed. The free sheet's HSE06 band edges, with spin–orbit shifts from r²SCAN in VASP, are placed by the electrostatic potential at the sheet's innermost atoms. The values are the cells' weighted mean.", "check_against_measurements": {"summary": "Against published spectra of 18 monolayers on clean conductors (such as those of Bruix et al.), hole barriers were 0.20 eV off (root mean square, and 0.64 at worst), and the change from one channel to another 0.13 eV off, while three monolayer transistors' electron barriers (Xing et al. and Liu et al.) were 0.16 to 0.63 eV under the calculated ones. The change from one contact to another is much less sure: in those spectra it was 0.23 eV off, no better than predicting no change (0.20), and in devices, mostly of thicker flakes that were calculated as one sheet, it was 0.34 eV off against 0.42, a gain that rests on one laboratory's series, with only 5 of 14 large calculated changes measured at half their size or more. One more measured contact gave no result, as its relaxation didn't settle. A later comparison, with one spectrum each of MoSSe, WSSe, PtTe₂, phosphorene, arsenene and PbI₂ (such as that of Sakano et al.), was worse: their hole barriers were 0.38 eV off (0.73 for phosphorene), and a change of channel 0.41 eV, against 0.73 for predicting none. Beyond those, only the dichalcogenides of Mo and W, PtSe₂, InSe and GaSe were compared. The other properties, the metallic compounds and most of the other contacts weren't.", "properties": {"electron barrier": {"bar": "missed, with an error of 0.23 eV in a change of contact in spectra, against 0.20 for predicting no change, though it met the bar in devices and, over all the spectra, for a change of channel", "least_change_taken_as_resolved": "0.45 eV"}, "hole barrier": {"bar": "missed, with an error of 0.23 eV in a change of contact in spectra, against 0.20 for predicting no change, though it met the bar in devices and, over all the spectra, for a change of channel", "least_change_taken_as_resolved": "0.45 eV"}}, "failed": {"a barrier's change between two contacts, against spectra": "an error in a change of 0.23 eV, against a bar of 0.40 and 0.20 for predicting no change, though it beat that against devices"}}, "limits": "This is an ideal, clean and static contact to an undoped sheet, unlike a metal that is evaporated straight onto one. The free sheet's edges are moved rigidly, which leaves out the contact's screening of the gap and the mixing of their states. Barriers read from transistors can be far lower. Only pure Fe, Co and Ni have spin, and no charge density wave is looked for, though a contact's free top layer can relax into one. The sheet can shift one thin slab's work function by up to about 0.3 eV.", "caution": "Some of these results are doubtful; see the notes after them.", "definitions": "The electron barrier is the sheet's conduction edge less the Fermi level, and the hole barrier the Fermi level less its valence edge. The spacing is between the two facing planes of atoms. The work of separation parts the two without letting either relax.", "free_sheet": {"structure": "1T", "lattice_A": [3.655, 3.655], "ionisation_energy_eV": 7.399, "electron_affinity_eV": 4.935}, "values": {"electron_barrier_eV": 0.395, "hole_barrier_eV": 2.069, "work_function_of_slab_underside_eV": 5.319, "vacuum_level_change_on_adding_sheet_eV": -0.023, "rigid_work_of_separation_J_per_m2": 1.925, "spacing_between_outer_planes_A": 2.001}, "cells": [{"contact_thickness": "4 planes", "contact_strains": [0.0047, 0.0047], "area_A2": 46.28, "weight": 0.5, "values": {"electron_barrier_eV": 0.386, "hole_barrier_eV": 2.077, "work_function_of_slab_underside_eV": 5.313, "vacuum_level_change_on_adding_sheet_eV": -0.026, "rigid_work_of_separation_J_per_m2": 1.907, "spacing_between_outer_planes_A": 1.998}, "largest_force_eV_per_A": 0.02, "structure_from_learned_potential": {"cell_A": [[7.31, 0.0, 0.0], [-3.655, 6.331, 0.0], [0.0, 0.0, 25.908]], "symbols": ["Sn", "S", "S", "Sn", "S", "S", "Sn", "S", "S", "Sn", "S", "S", "Pd", "Pd", "Pd", "Pd", "Pd", "Pd", "Pd", "Pd", "Pd", "Pd", "Pd", "Pd", "Pd", "Pd", "Pd", "Pd", "Pd", "Pd", "Pd", "Pd", "Pd", "Pd", "Pd", "Pd", "Pd", "Pd", "Pd", "Pd"], "positions_A": [[-0.249, 0.75, 17.417], [-0.255, 2.869, 18.853], [1.555, 1.806, 15.725], [-2.093, 3.952, 17.419], [-2.095, 6.042, 18.908], [-0.281, 5.002, 15.727], [3.369, 0.756, 17.418], [3.383, 2.891, 18.853], [5.217, 1.819, 15.945], [1.557, 3.928, 17.367], [1.548, 6.029, 18.852], [3.4, 4.985, 15.727], [-0.008, -0.009, 13.772], [2.606, 0.916, 13.775], [0.521, 2.711, 13.788], [-1.555, 4.518, 13.771], [5.22, 1.808, 13.721], [3.135, 3.619, 13.794], [1.043, 5.428, 13.794], [2.611, 5.125, 11.506], [-2.089, 6.03, 11.506], [-0.522, 1.507, 11.506], [4.7, 3.316, 11.506], [4.177, 0.603, 11.506], [2.089, 2.412, 11.506], [0.0, 4.221, 11.506], [1.566, 3.919, 9.262], [4.177, 4.824, 9.262], [5.744, 0.302, 9.262], [3.655, 2.11, 9.262], [-0.522, 5.728, 9.262], [1.044, 1.206, 9.262], [-1.044, 3.015, 9.262], [0.522, 2.713, 7.0], [3.133, 3.618, 7.0], [1.044, 5.427, 7.0], [2.611, 0.904, 7.0], [-1.566, 4.522, 7.0], [0.0, 0.0, 7.0], [5.222, 1.809, 7.0]]}, "structure_after_dft": {"cell_A": [[7.31, 0.0, 0.0], [-3.655, 6.331, 0.0], [0.0, 0.0, 25.908]], "symbols": ["Sn", "S", "S", "Sn", "S", "S", "Sn", "S", "S", "Sn", "S", "S", "Pd", "Pd", "Pd", "Pd", "Pd", "Pd", "Pd", "Pd", "Pd", "Pd", "Pd", "Pd", "Pd", "Pd", "Pd", "Pd", "Pd", "Pd", "Pd", "Pd", "Pd", "Pd", "Pd", "Pd", "Pd", "Pd", "Pd", "Pd"], "positions_A": [[-0.247, 0.751, 17.389], [-0.254, 2.864, 18.83], [1.573, 1.807, 15.728], [-2.094, 3.942, 17.39], [-2.092, 6.034, 18.877], [-0.274, 4.974, 15.728], [3.376, 0.747, 17.391], [3.389, 2.88, 18.83], [5.218, 1.813, 15.893], [1.562, 3.923, 17.361], [1.554, 6.026, 18.83], [3.39, 4.989, 15.728], [-0.017, -0.021, 13.775], [2.599, 0.929, 13.776], [0.516, 2.704, 13.797], [-1.541, 4.519, 13.775], [5.221, 1.809, 13.682], [3.144, 3.619, 13.799], [1.037, 5.436, 13.798], [2.611, 5.125, 11.504], [-2.089, 6.03, 11.504], [-0.522, 1.507, 11.504], [4.7, 3.316, 11.504], [4.177, 0.603, 11.504], [2.089, 2.412, 11.504], [0.0, 4.221, 11.504], [1.566, 3.919, 9.269], [4.177, 4.824, 9.269], [5.744, 0.302, 9.269], [3.655, 2.11, 9.269], [-0.522, 5.728, 9.269], [1.044, 1.206, 9.269], [-1.044, 3.015, 9.269], [0.522, 2.713, 7.017], [3.133, 3.618, 7.017], [1.044, 5.427, 7.017], [2.611, 0.904, 7.017], [-1.566, 4.522, 7.017], [0.0, 0.0, 7.017], [5.222, 1.809, 7.017]]}}, {"contact_thickness": "5 planes", "contact_strains": [0.0047, 0.0047], "area_A2": 46.28, "weight": 0.5, "values": {"electron_barrier_eV": 0.403, "hole_barrier_eV": 2.06, "work_function_of_slab_underside_eV": 5.324, "vacuum_level_change_on_adding_sheet_eV": -0.02, "rigid_work_of_separation_J_per_m2": 1.943, "spacing_between_outer_planes_A": 2.005}, "largest_force_eV_per_A": 0.018, "structure_from_learned_potential": {"cell_A": [[7.31, 0.0, 0.0], [-3.655, 6.331, 0.0], [0.0, 0.0, 28.157]], "symbols": ["Sn", "S", "S", "Sn", "S", "S", "Sn", "S", "S", "Sn", "S", "S", "Pd", "Pd", "Pd", "Pd", "Pd", "Pd", "Pd", "Pd", "Pd", "Pd", "Pd", "Pd", "Pd", "Pd", "Pd", "Pd", "Pd", "Pd", "Pd", "Pd", "Pd", "Pd", "Pd", "Pd", "Pd", "Pd", "Pd", "Pd", "Pd", "Pd", "Pd", "Pd", "Pd", "Pd", "Pd"], "positions_A": [[5.732, 0.298, 19.612], [5.719, 2.398, 21.1], [7.574, 1.358, 17.977], [3.888, 3.461, 19.666], [3.901, 5.595, 21.101], [5.736, 4.525, 18.194], [9.392, 0.324, 19.67], [9.389, 2.415, 21.157], [11.204, 1.376, 17.977], [7.577, 3.452, 19.669], [7.576, 5.572, 21.102], [9.379, 4.506, 17.973], [0.002, 0.001, 16.042], [2.622, 0.899, 16.022], [0.513, 2.703, 16.026], [-1.567, 4.52, 15.97], [5.218, 1.81, 16.046], [3.129, 3.629, 16.024], [1.043, 5.423, 16.038], [2.611, 5.125, 13.753], [-2.089, 6.03, 13.753], [-0.522, 1.507, 13.753], [4.7, 3.316, 13.753], [4.177, 0.603, 13.753], [2.089, 2.412, 13.753], [0.0, 4.221, 13.753], [1.566, 3.919, 11.502], [4.177, 4.824, 11.502], [5.744, 0.302, 11.502], [3.655, 2.11, 11.502], [-0.522, 5.728, 11.502], [1.044, 1.206, 11.502], [-1.044, 3.015, 11.502], [0.522, 2.713, 9.262], [3.133, 3.618, 9.262], [1.044, 5.427, 9.262], [2.611, 0.904, 9.262], [-1.566, 4.522, 9.262], [0.0, 0.0, 9.262], [5.222, 1.809, 9.262], [-0.522, 1.507, 7.0], [2.089, 2.412, 7.0], [0.0, 4.221, 7.0], [-2.089, 6.03, 7.0], [4.7, 3.316, 7.0], [2.611, 5.125, 7.0], [4.177, 0.603, 7.0]]}, "structure_after_dft": {"cell_A": [[7.31, 0.0, 0.0], [-3.655, 6.331, 0.0], [0.0, 0.0, 28.157]], "symbols": ["Sn", "S", "S", "Sn", "S", "S", "Sn", "S", "S", "Sn", "S", "S", "Pd", "Pd", "Pd", "Pd", "Pd", "Pd", "Pd", "Pd", "Pd", "Pd", "Pd", "Pd", "Pd", "Pd", "Pd", "Pd", "Pd", "Pd", "Pd", "Pd", "Pd", "Pd", "Pd", "Pd", "Pd", "Pd", "Pd", "Pd", "Pd", "Pd", "Pd", "Pd", "Pd", "Pd", "Pd"], "positions_A": [[5.739, 0.301, 19.605], [5.729, 2.403, 21.077], [7.568, 1.367, 17.977], [3.896, 3.456, 19.639], [3.909, 5.59, 21.076], [5.738, 4.522, 18.139], [9.392, 0.321, 19.637], [9.394, 2.412, 21.127], [11.212, 1.354, 17.976], [7.583, 3.459, 19.638], [7.578, 5.573, 21.076], [9.402, 4.514, 17.977], [0.012, 0.004, 16.039], [2.64, 0.902, 16.016], [0.504, 2.687, 16.016], [-1.568, 4.522, 15.923], [5.211, 1.818, 16.04], [3.118, 3.645, 16.016], [1.04, 5.413, 16.038], [2.611, 5.125, 13.744], [-2.089, 6.03, 13.744], [-0.522, 1.507, 13.744], [4.7, 3.316, 13.744], [4.177, 0.603, 13.744], [2.089, 2.412, 13.744], [0.0, 4.221, 13.744], [1.566, 3.919, 11.503], [4.177, 4.824, 11.503], [5.744, 0.302, 11.503], [3.655, 2.11, 11.503], [-0.522, 5.728, 11.503], [1.044, 1.206, 11.503], [-1.044, 3.015, 11.503], [0.522, 2.713, 9.277], [3.133, 3.618, 9.277], [1.044, 5.427, 9.277], [2.611, 0.904, 9.277], [-1.566, 4.522, 9.277], [0.0, 0.0, 9.277], [5.222, 1.809, 9.277], [-0.522, 1.507, 7.026], [2.089, 2.412, 7.026], [0.0, 4.221, 7.026], [-2.089, 6.03, 7.026], [4.7, 3.316, 7.026], [2.611, 5.125, 7.026], [4.177, 0.603, 7.026]]}}], "notes_on_the_results": {"notes": ["the sheet is chemically bound, by over 1 J/m², so mixed states may lie in its gap, and the barriers only say where the free sheet's edges would lie"]}, "run_times": ["starting structure from the learned potential PET-MAD, 2 runs (40 to 47 atoms): 38 to 43 s each on 16 vCPUs (AMD EPYC).", "r²SCAN+rVV10 relaxation in our DFT code, 2 runs (40 to 47 atoms): 128 to 179 s each on 16 vCPUs (AMD EPYC).", "r²SCAN+rVV10 single point in our DFT code, 2 runs (40 to 47 atoms): 112 to 246 s each on 16 vCPUs (AMD EPYC).", "r²SCAN+rVV10 single points on the whole and its two parts in our DFT code, 2 runs (40 to 47 atoms): 91 to 138 s each on 16 vCPUs (AMD EPYC, Intel Xeon)."]}